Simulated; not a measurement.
{"formula": "Ba8Cr3N8", "space_group": "C2/m", "property": "effective masses", "method": {"name": "r²SCAN without spin–orbit coupling or phonons, as the bare bands' conductivity masses, averaged over each edge's carriers at 300 K", "program": "The DFT code and BoltzTraP2 26.3.1"}, "notes": ["A carrier's mass is the harmonic mean over directions.", "The distance to the next band is the least at one k-point, among the states within 0.1 eV of the edge.", "The masses are averaged over magnetic domains.", "The moments are held in their order, which a real crystal may have lost at 300 K. Another order, even of nearly the same energy, can halve or double a heavy mass.", "The remaining notes are on the crystal's structure and ground state.", "r²SCAN can choose the wrong magnetic order, or give one to a crystal that really has none.", "r²SCAN puts the magnetic metals Cr, Fe and Co too low in energy beside many of their compounds, so this crystal's energy above the hull may be too high."], "caution": "Some of these results are doubtful; see the notes after them.", "values": {"electron_mass_mₑ": 3.5, "electron_masses_by_direction_mₑ": {"at 21° from [101]": 1.7, "along b": 4.4, "at 27° from [10−1]": 17}, "electron_density_of_states_mass_mₑ": 4.6, "effective_density_of_conduction_states_at_300_K_per_cm3": 2.5e+20, "distance_to_the_next_conduction_band_of_its_spin_eV": 0.03, "hole_mass_mₑ": 2.1, "hole_masses_by_direction_mₑ": {"at 6° from the normal to the ab plane": 1.4, "at 6° from a": 2.3, "along b": 4.0}, "hole_density_of_states_mass_mₑ": 2.7, "effective_density_of_valence_states_at_300_K_per_cm3": 1.1e+20, "distance_to_the_next_valence_band_of_its_spin_eV": 0.19}, "structure": {"cell": {"a": 20.214, "b": 5.61, "c": 8, "beta": 106.86}, "sites": [["Ba", "4i", 0.0989, 0, 0.4446], ["Ba", "4i", 0.1675, 0, 0.9664], ["Ba", "4i", 0.2995, 0, 0.6988], ["Ba", "4i", 0.4687, 0, 0.2273], ["Cr", "2a", 0, 0, 0], ["Cr", "4i", 0.3132, 0, 0.2994], ["N", "4i", 0.023, 0, 0.8025], ["N", "4i", 0.233, 0, 0.3332], ["N", "4i", 0.3192, 0, 0.0918], ["N", "4i", 0.387, 0, 0.4745]], "relaxed_in": "r²SCAN", "starting_structure": "a guess, made by putting other elements into a known structure and scaling its cell"}, "ground_state": {"method": "r²SCAN", "program": "dft", "energy_above_hull_meV_per_atom": 83, "magnetic_order": "antiferromagnetic"}, "notes_on_the_results": {"notes": ["The real crystal may be a metal, without these band edges.", "The magnetic cell is twice as large as the crystal's primitive cell. That folds the bands, so the next band can be the same one, brought from another wavevector.", "The remaining notes are on the crystal's structure and ground state.", "In its magnetic order, a distortion strains the crystal by up to 0.5% and shifts atoms by up to 0.03 Å, which is averaged out in the structure that is given.", "Calculated moments can open a gap as narrow as this crystal's in one that is really a metal, as r²SCAN's do in TaSe₂, though a real gap may also be wider."], "on_the_method": {"known_error": "We have no test on magnets or on bands as narrow as its electrons', whose masses depend strongly on the functional, and whose real carriers often hop as small polarons."}}, "run_times": {"this_property": ["r²SCAN single point with band energies, 6 runs (38 atoms, 120 k-points, spin-polarised): from 76 s (bands at 2 k-points) to 8.2 min (bands at 320 k-points) on 16 vCPUs (AMD EPYC), summing to 31 min.", "BoltzTraP2, band interpolation and Boltzmann transport (38 atoms, 18 bands, 546 irreducible k-points): 8 s on 4 vCPUs (AMD EPYC).", "Together these used 8.3 vCPU-hours."]}}